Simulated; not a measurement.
{"series": "HfO2 with n Ca on cation sites and n anion vacancies, in a cell of 32 formula units, as a (001) film at 0% strain", "what_changes": "the number n", "about": "These values are gathered from the members' own records, and the series may have further members that aren't given here. A pair of members is compared in the methods that have both. The methods disagree on it if two put it in opposite orders, each by more than any stated margin, and it's otherwise too close to tell if one is within that margin. Signs are counted likewise. A percentage is null where the mean size is within the margin. Agreement between methods doesn't show that they're right.", "quantities": [{"quantity": "the monoclinic (P2₁/c) phase's energy over that of the polar phase in the film's named orientation, in meV per formula unit", "methods_and_checks": ["DFT, from structures that the learned potential PET-MAD proposed. Each semilocal functional has its own relaxations, and any other method is a single point on those of r²SCAN+rVV10. A film is a bulk cell, strained from its own composition's stress-free polar phase. This phase takes its lowest orientation on that plane in r²SCAN+rVV10, while the polar one that it's set against isn't turned. The other methods mostly keep that orientation, which needn't be their lowest. The nearest checks against measurements follow, for r²SCAN+rVV10. The tetragonal phase's energy over the monoclinic's at 0 K, against the heats of that change in hot HfO2 and ZrO2: 28% too high on 2 values (mark 30%); the change is 98% off. This missed our marks. Whether the dopants with which one lab found a high remanent polarisation (Y, La, Sr, Ba, Nd, Sm and Er) favour polar over monoclinic HfO2, at 6.25%, more than those with a low one (Al, Ga, In, Mg, Co and Ni): 42 of 42 pairs go the right way. This met our marks. The order within either group wasn't tested. Which way HfO2's phases move with more Y, Sr, Ba, Mg or Ce, against experiment: 5 of 6 go the right way. This met our marks. The wrong one is Mg's."], "members": [{"member": "n = 0 (Hf32O64)", "r²SCAN+rVV10": -38.9, "r²SCAN": -53.4, "PBEsol": -54.6, "LDA": -44.7, "HSE06": -58.1, "RPA@r²SCAN": -38.0}, {"member": "n = 1 (Hf31CaO63)", "r²SCAN+rVV10": -32.1, "r²SCAN": -46.5, "PBEsol": -47.4, "LDA": -37.3, "HSE06": -51.6}, {"member": "n = 2 (Hf30Ca2O62)", "r²SCAN": -30.9, "PBEsol": -32.9, "LDA": -23.1, "HSE06": -37.4}]}, {"quantity": "the tetragonal (P4₂/nmc) phase's energy over that of the polar phase in the film's named orientation, in meV per formula unit", "methods_and_checks": ["DFT, from structures that the learned potential PET-MAD proposed. Each semilocal functional has its own relaxations, and any other method is a single point on those of r²SCAN+rVV10. A film is a bulk cell, strained from its own composition's stress-free polar phase. This phase takes its lowest orientation on that plane in r²SCAN+rVV10, while the polar one that it's set against isn't turned. The other methods mostly keep that orientation, which needn't be their lowest. The nearest checks against measurements follow, for r²SCAN+rVV10. The tetragonal phase's energy over the monoclinic's at 0 K, against the heats of that change in hot HfO2 and ZrO2: 28% too high on 2 values (mark 30%); the change is 98% off. This missed our marks. Whether the dopants with which one lab found a high remanent polarisation (Y, La, Sr, Ba, Nd, Sm and Er) favour polar over monoclinic HfO2, at 6.25%, more than those with a low one (Al, Ga, In, Mg, Co and Ni): 42 of 42 pairs go the right way. This met our marks. The order within either group wasn't tested. Which way HfO2's phases move with more Y, Sr, Ba, Mg or Ce, against experiment: 5 of 6 go the right way. This met our marks. The wrong one is Mg's."], "members": [{"member": "n = 0 (Hf32O64)", "r²SCAN+rVV10": 85.8, "r²SCAN": 85.9, "PBEsol": 80.2, "LDA": 76.8, "HSE06": 81.2, "RPA@r²SCAN": 83.0}, {"member": "n = 1 (Hf31CaO63)", "note": "Its own record lists a doubt. Of the Hf and Zr that could have eight bonds in the tetragonal cell, fewer keep them in r²SCAN (37%) than in r²SCAN+rVV10 (88%). So that cell has distorted there, and part of the difference between the functionals is one of structure.", "r²SCAN+rVV10": 64.5, "PBEsol": 60.4, "LDA": 56.2, "HSE06": 60.6}, {"member": "n = 2 (Hf30Ca2O62)", "note": "Its own record lists a doubt. The cell that is listed as tetragonal is so only on average. It has distorted with the cell's own period, and only 31% of the Hf and Zr that could have eight bonds keep them. An undistorted tetragonal phase would lie higher.", "r²SCAN": 4.7, "PBEsol": 1.7, "LDA": -3.1, "HSE06": -0.2}]}, {"quantity": "the best-oriented polar phase's energy over that of the polar phase in the film's named orientation, in meV per formula unit", "methods_and_checks": ["DFT, from structures that the learned potential PET-MAD proposed. Each semilocal functional has its own relaxations, and any other method is a single point on those of r²SCAN+rVV10. A film is a bulk cell, strained from its own composition's stress-free polar phase. This phase takes its lowest orientation on that plane in r²SCAN+rVV10, while the polar one that it's set against isn't turned. The other methods mostly keep that orientation, which needn't be their lowest. The nearest checks against measurements follow, for r²SCAN+rVV10. The tetragonal phase's energy over the monoclinic's at 0 K, against the heats of that change in hot HfO2 and ZrO2: 28% too high on 2 values (mark 30%); the change is 98% off. This missed our marks. Whether the dopants with which one lab found a high remanent polarisation (Y, La, Sr, Ba, Nd, Sm and Er) favour polar over monoclinic HfO2, at 6.25%, more than those with a low one (Al, Ga, In, Mg, Co and Ni): 42 of 42 pairs go the right way. This met our marks. The order within either group wasn't tested. Which way HfO2's phases move with more Y, Sr, Ba, Mg or Ce, against experiment: 5 of 6 go the right way. This met our marks. The wrong one is Mg's."], "members": [{"member": "n = 0 (Hf32O64)", "r²SCAN+rVV10": 0.0, "r²SCAN": 0.0, "PBEsol": 0.0, "LDA": 0.0, "HSE06": 0.0, "RPA@r²SCAN": 0.0}, {"member": "n = 1 (Hf31CaO63)", "r²SCAN+rVV10": 0.0, "r²SCAN": 0.0, "PBEsol": 0.0, "LDA": 0.0, "HSE06": 0.0}, {"member": "n = 2 (Hf30Ca2O62)", "r²SCAN+rVV10": 0.0, "r²SCAN": 0.0, "PBEsol": 0.0, "LDA": 0.0, "HSE06": 0.0}], "agreement": {"all methods": {"on_each_member's_sign": {"agree": 0, "disagree": 0, "too_close_to_tell": 3}, "on_each_pair's_order": {"agree": 0, "disagree": 0, "too_close_to_tell": 3}}, "r²SCAN against r²SCAN+rVV10": {"on_each_member's_sign": {"agree": 0, "disagree": 0, "too_close_to_tell": 3}, "on_each_pair's_order": {"agree": 0, "disagree": 0, "too_close_to_tell": 3}, "mean_difference": 0.0, "mean_absolute_difference_as_percent_of_the_mean_size": null, "mean_absolute_difference_in_changes_between_members_as_percent_of_their_mean_size": null}, "PBEsol against r²SCAN+rVV10": {"on_each_member's_sign": {"agree": 0, "disagree": 0, "too_close_to_tell": 3}, "on_each_pair's_order": {"agree": 0, "disagree": 0, "too_close_to_tell": 3}, "mean_difference": 0.0, "mean_absolute_difference_as_percent_of_the_mean_size": null, "mean_absolute_difference_in_changes_between_members_as_percent_of_their_mean_size": null}, "LDA against r²SCAN+rVV10": {"on_each_member's_sign": {"agree": 0, "disagree": 0, "too_close_to_tell": 3}, "on_each_pair's_order": {"agree": 0, "disagree": 0, "too_close_to_tell": 3}, "mean_difference": 0.0, "mean_absolute_difference_as_percent_of_the_mean_size": null, "mean_absolute_difference_in_changes_between_members_as_percent_of_their_mean_size": null}, "HSE06 against r²SCAN+rVV10": {"on_each_member's_sign": {"agree": 0, "disagree": 0, "too_close_to_tell": 3}, "on_each_pair's_order": {"agree": 0, "disagree": 0, "too_close_to_tell": 3}, "mean_difference": 0.0, "mean_absolute_difference_as_percent_of_the_mean_size": null, "mean_absolute_difference_in_changes_between_members_as_percent_of_their_mean_size": null}}}, {"quantity": "the polar phase's gap, in eV", "methods_and_checks": ["DFT, from structures that the learned potential PET-MAD proposed. Each semilocal functional has its own relaxations, and any other method is a single point on those of r²SCAN+rVV10. A film is a bulk cell, strained from its own composition's stress-free polar phase. The gap counts a defect's level. The nearest checks against measurements follow. The HSE06 gap, against a film of Hf0.5Zr0.5O2: 6% too high on 1 value (mark 10%). This met our marks."], "members": [{"member": "n = 0 (Hf32O64)", "r²SCAN+rVV10": 4.97, "r²SCAN": 4.98, "PBEsol": 4.38, "LDA": 4.37, "HSE06": 6.14, "G₀W₀@r²SCAN": 6.47}, {"member": "n = 1 (Hf31CaO63)", "r²SCAN+rVV10": 4.04, "r²SCAN": 4.13, "PBEsol": 3.64, "LDA": 3.59, "HSE06": 5.21}, {"member": "n = 2 (Hf30Ca2O62)", "r²SCAN+rVV10": 4.0, "r²SCAN": 4.09, "PBEsol": 3.6, "LDA": 3.55, "HSE06": 5.15}], "agreement": {"margin": 0.03, "all methods": {"on_each_member's_sign": {"agree": 3, "disagree": 0}, "on_each_pair's_order": {"agree": 3, "disagree": 0}}, "r²SCAN against r²SCAN+rVV10": {"on_each_member's_sign": {"agree": 3, "disagree": 0}, "on_each_pair's_order": {"agree": 3, "disagree": 0}, "mean_difference": 0.0633, "mean_absolute_difference_as_percent_of_the_mean_size": 1.5, "mean_absolute_difference_in_changes_between_members_as_percent_of_their_mean_size": 8.2}, "PBEsol against r²SCAN+rVV10": {"on_each_member's_sign": {"agree": 3, "disagree": 0}, "on_each_pair's_order": {"agree": 3, "disagree": 0}, "mean_difference": -0.463, "mean_absolute_difference_as_percent_of_the_mean_size": 10.7, "mean_absolute_difference_in_changes_between_members_as_percent_of_their_mean_size": 19.6}, "LDA against r²SCAN+rVV10": {"on_each_member's_sign": {"agree": 3, "disagree": 0}, "on_each_pair's_order": {"agree": 3, "disagree": 0}, "mean_difference": -0.5, "mean_absolute_difference_as_percent_of_the_mean_size": 11.5, "mean_absolute_difference_in_changes_between_members_as_percent_of_their_mean_size": 15.5}, "HSE06 against r²SCAN+rVV10": {"on_each_member's_sign": {"agree": 3, "disagree": 0}, "on_each_pair's_order": {"agree": 3, "disagree": 0}, "mean_difference": 1.16, "mean_absolute_difference_as_percent_of_the_mean_size": 26.8, "mean_absolute_difference_in_changes_between_members_as_percent_of_their_mean_size": 2.1}}}, {"quantity": "the barrier to uniform reversal by the tetragonal structure, in meV per formula unit", "methods_and_checks": ["DFT, from structures that the learned potential PET-MAD proposed. Each semilocal functional has its own relaxations, and any other method is a single point on those of r²SCAN+rVV10. A film is a bulk cell, strained from its own composition's stress-free polar phase. A barrier is its top over the starting state, so it leaves out the larger climb from any lower structure on the way. Barriers have no measured values. The nearest checks against measurements follow, for r²SCAN+rVV10. The steepest slope of a uniform reversal's energy against its polarisation, on the route where it's least, against the coercive fields along c of (111) HfO2 films with Ce, Y or Zr: 7.7 times as large on 5 values (mark 50%). This missed our marks. Films switch by nuclei and moving walls."], "members": [{"member": "n = 0 (Hf32O64)", "r²SCAN+rVV10": 88.6, "r²SCAN": 87.1, "PBEsol": 82.9, "LDA": 83.2, "HSE06": 83.3, "RPA@r²SCAN": 88.2}, {"member": "n = 1 (Hf31CaO63)", "r²SCAN+rVV10": 69.0, "r²SCAN": 69.6, "PBEsol": 64.7, "LDA": 62.8, "HSE06": 64.3}, {"member": "n = 2 (Hf30Ca2O62)", "r²SCAN+rVV10": 60.6, "r²SCAN": 59.1, "PBEsol": 56.0, "LDA": 56.6, "HSE06": 55.1}], "agreement": {"all methods": {"on_each_member's_sign": {"agree": 3, "disagree": 0}, "on_each_pair's_order": {"agree": 3, "disagree": 0}}, "r²SCAN against r²SCAN+rVV10": {"on_each_member's_sign": {"agree": 3, "disagree": 0}, "on_each_pair's_order": {"agree": 3, "disagree": 0}, "mean_difference": -0.8, "mean_absolute_difference_as_percent_of_the_mean_size": 1.6, "mean_absolute_difference_in_changes_between_members_as_percent_of_their_mean_size": 7.5}, "PBEsol against r²SCAN+rVV10": {"on_each_member's_sign": {"agree": 3, "disagree": 0}, "on_each_pair's_order": {"agree": 3, "disagree": 0}, "mean_difference": -4.87, "mean_absolute_difference_as_percent_of_the_mean_size": 6.7, "mean_absolute_difference_in_changes_between_members_as_percent_of_their_mean_size": 5.0}, "LDA against r²SCAN+rVV10": {"on_each_member's_sign": {"agree": 3, "disagree": 0}, "on_each_pair's_order": {"agree": 3, "disagree": 0}, "mean_difference": -5.2, "mean_absolute_difference_as_percent_of_the_mean_size": 7.1, "mean_absolute_difference_in_changes_between_members_as_percent_of_their_mean_size": 7.9}, "HSE06 against r²SCAN+rVV10": {"on_each_member's_sign": {"agree": 3, "disagree": 0}, "on_each_pair's_order": {"agree": 3, "disagree": 0}, "mean_difference": -5.17, "mean_absolute_difference_as_percent_of_the_mean_size": 7.1, "mean_absolute_difference_in_changes_between_members_as_percent_of_their_mean_size": 2.9}}}, {"quantity": "the barrier to uniform reversal across the cation planes, in meV per formula unit", "methods_and_checks": ["DFT, from structures that the learned potential PET-MAD proposed. Each semilocal functional has its own relaxations, and any other method is a single point on those of r²SCAN+rVV10. A film is a bulk cell, strained from its own composition's stress-free polar phase. A barrier is its top over the starting state, so it leaves out the larger climb from any lower structure on the way. Barriers have no measured values. The nearest checks against measurements follow, for r²SCAN+rVV10. The steepest slope of a uniform reversal's energy against its polarisation, on the route where it's least, against the coercive fields along c of (111) HfO2 films with Ce, Y or Zr: 7.7 times as large on 5 values (mark 50%). This missed our marks. Films switch by nuclei and moving walls."], "members": [{"member": "n = 0 (Hf32O64)", "r²SCAN+rVV10": 169.9, "r²SCAN": 184.3, "PBEsol": 172.6, "LDA": 168.7, "HSE06": 202.0, "RPA@r²SCAN": 181.5}, {"member": "n = 1 (Hf31CaO63)", "r²SCAN+rVV10": 167.9, "r²SCAN": 180.2, "PBEsol": 169.5, "LDA": 167.2, "HSE06": 196.7}, {"member": "n = 2 (Hf30Ca2O62)", "r²SCAN+rVV10": 156.8, "r²SCAN": 165.9, "PBEsol": 156.1, "LDA": 156.2, "HSE06": 179.9}], "agreement": {"all methods": {"on_each_member's_sign": {"agree": 3, "disagree": 0}, "on_each_pair's_order": {"disagree": 0, "too_close_to_tell": 1}}, "r²SCAN against r²SCAN+rVV10": {"on_each_member's_sign": {"agree": 3, "disagree": 0}, "on_each_pair's_order": {"disagree": 0, "too_close_to_tell": 1}, "mean_difference": 11.9, "mean_absolute_difference_as_percent_of_the_mean_size": 7.2, "mean_absolute_difference_in_changes_between_members_as_percent_of_their_mean_size": 40.5}, "PBEsol against r²SCAN+rVV10": {"on_each_member's_sign": {"agree": 3, "disagree": 0}, "on_each_pair's_order": {"disagree": 0, "too_close_to_tell": 1}, "mean_difference": 1.2, "mean_absolute_difference_as_percent_of_the_mean_size": 1.0, "mean_absolute_difference_in_changes_between_members_as_percent_of_their_mean_size": 26.0}, "LDA against r²SCAN+rVV10": {"on_each_member's_sign": {"agree": 3, "disagree": 0}, "on_each_pair's_order": {"disagree": 0, "too_close_to_tell": 1}, "mean_difference": -0.833, "mean_absolute_difference_as_percent_of_the_mean_size": 0.5, "mean_absolute_difference_in_changes_between_members_as_percent_of_their_mean_size": 4.6}, "HSE06 against r²SCAN+rVV10": {"on_each_member's_sign": {"agree": 3, "disagree": 0}, "on_each_pair's_order": {"disagree": 0, "too_close_to_tell": 1}, "mean_difference": 28.0, "mean_absolute_difference_as_percent_of_the_mean_size": 17.0, "mean_absolute_difference_in_changes_between_members_as_percent_of_their_mean_size": 68.7}}}, {"quantity": "the barrier on the lowest free path found, in meV per formula unit", "methods_and_checks": ["DFT, from structures that the learned potential PET-MAD proposed. Each semilocal functional has its own relaxations, and any other method is a single point on those of r²SCAN+rVV10. A film is a bulk cell, strained from its own composition's stress-free polar phase. A barrier is its top over the starting state, so it leaves out the larger climb from any lower structure on the way. On a free path the rows of atoms needn't reverse in step, so its barrier depends on the cell's size. The main method is r²SCAN+rVV10. The other methods have only the saddle that is highest in the main one. Barriers have no measured values. The nearest checks against measurements follow, for r²SCAN+rVV10. The steepest slope of a uniform reversal's energy against its polarisation, on the route where it's least, against the coercive fields along c of (111) HfO2 films with Ce, Y or Zr: 7.7 times as large on 5 values (mark 50%). This missed our marks. Films switch by nuclei and moving walls."], "members": [{"member": "n = 0 (Hf32O64)", "r²SCAN+rVV10": 38.2, "r²SCAN": 38.5, "PBEsol": 34.8, "LDA": 37.0, "HSE06": 40.7}, {"member": "n = 1 (Hf31CaO63)", "note": "Its own record lists a doubt. In PET-MAD the free path passes through a structure 47 meV per formula unit below both polar states. The barrier that is given counts from the start, and the climb out of that structure is larger.", "r²SCAN+rVV10": 35.8, "r²SCAN": 35.4, "PBEsol": 32.1, "LDA": 34.9, "HSE06": 37.0}, {"member": "n = 2 (Hf30Ca2O62)", "note": "Its own record lists a doubt. In PET-MAD the free path passes through a structure 38 meV per formula unit below both polar states. The barrier that is given counts from the start, and the climb out of that structure is larger.", "r²SCAN+rVV10": 31.0, "r²SCAN": 30.4, "PBEsol": 28.0, "LDA": 30.3, "HSE06": 31.7}], "agreement": {"all methods": {"on_each_member's_sign": {"agree": 3, "disagree": 0}, "on_each_pair's_order": {"agree": 3, "disagree": 0}}, "r²SCAN against r²SCAN+rVV10": {"on_each_member's_sign": {"agree": 3, "disagree": 0}, "on_each_pair's_order": {"agree": 3, "disagree": 0}, "mean_difference": -0.233, "mean_absolute_difference_as_percent_of_the_mean_size": 1.2, "mean_absolute_difference_in_changes_between_members_as_percent_of_their_mean_size": 12.5}, "PBEsol against r²SCAN+rVV10": {"on_each_member's_sign": {"agree": 3, "disagree": 0}, "on_each_pair's_order": {"agree": 3, "disagree": 0}, "mean_difference": -3.37, "mean_absolute_difference_as_percent_of_the_mean_size": 9.6, "mean_absolute_difference_in_changes_between_members_as_percent_of_their_mean_size": 9.7}, "LDA against r²SCAN+rVV10": {"on_each_member's_sign": {"agree": 3, "disagree": 0}, "on_each_pair's_order": {"agree": 3, "disagree": 0}, "mean_difference": -0.933, "mean_absolute_difference_as_percent_of_the_mean_size": 2.7, "mean_absolute_difference_in_changes_between_members_as_percent_of_their_mean_size": 6.9}, "HSE06 against r²SCAN+rVV10": {"on_each_member's_sign": {"agree": 3, "disagree": 0}, "on_each_pair's_order": {"agree": 3, "disagree": 0}, "mean_difference": 1.47, "mean_absolute_difference_as_percent_of_the_mean_size": 4.2, "mean_absolute_difference_in_changes_between_members_as_percent_of_their_mean_size": 25.0}}}, {"quantity": "the polarisation that reverses by the tetragonal structure, in μC/cm²", "methods_and_checks": ["DFT, from structures that the learned potential PET-MAD proposed. Each semilocal functional has its own relaxations, and any other method is a single point on those of r²SCAN+rVV10. A film is a bulk cell, strained from its own composition's stress-free polar phase. The nearest checks against measurements follow, for r²SCAN+rVV10. The polarisation by the tetragonal route, against spontaneous ones inferred from Y-doped HfO2 films: 12% off on 3 values (mark 20%). This met our marks. That polarisation, against √3 times the remanent one of (111) HfO2 films with Ce, Y or Zr: 2.1 times as large on 5 values (mark 20%); the changes are 46% off; 2 of 2 go the right way. This missed our marks. A remanent value counts only the part of a film that is polar and switches."], "members": [{"member": "n = 0 (Hf32O64)", "r²SCAN+rVV10": 54.0, "r²SCAN": 52.1, "PBEsol": 54.4, "LDA": 56.8}, {"member": "n = 1 (Hf31CaO63)", "r²SCAN+rVV10": 49.5, "r²SCAN": 47.9, "PBEsol": 50.0, "LDA": 52.1}, {"member": "n = 2 (Hf30Ca2O62)", "r²SCAN+rVV10": 44.5, "r²SCAN": 43.2, "PBEsol": 45.1, "LDA": 47.1}], "agreement": {"margin": 0.3, "all methods": {"on_each_member's_sign": {"agree": 3, "disagree": 0}, "on_each_pair's_order": {"agree": 3, "disagree": 0}}, "r²SCAN against r²SCAN+rVV10": {"on_each_member's_sign": {"agree": 3, "disagree": 0}, "on_each_pair's_order": {"agree": 3, "disagree": 0}, "mean_difference": -1.6, "mean_absolute_difference_as_percent_of_the_mean_size": 3.2, "mean_absolute_difference_in_changes_between_members_as_percent_of_their_mean_size": 6.3}, "PBEsol against r²SCAN+rVV10": {"on_each_member's_sign": {"agree": 3, "disagree": 0}, "on_each_pair's_order": {"agree": 3, "disagree": 0}, "mean_difference": 0.5, "mean_absolute_difference_as_percent_of_the_mean_size": 1.0, "mean_absolute_difference_in_changes_between_members_as_percent_of_their_mean_size": 2.1}, "LDA against r²SCAN+rVV10": {"on_each_member's_sign": {"agree": 3, "disagree": 0}, "on_each_pair's_order": {"agree": 3, "disagree": 0}, "mean_difference": 2.67, "mean_absolute_difference_as_percent_of_the_mean_size": 5.4, "mean_absolute_difference_in_changes_between_members_as_percent_of_their_mean_size": 2.1}}}, {"quantity": "the polarisation that reverses across the cation planes, in μC/cm²", "methods_and_checks": ["DFT, from structures that the learned potential PET-MAD proposed. Each semilocal functional has its own relaxations, and any other method is a single point on those of r²SCAN+rVV10. A film is a bulk cell, strained from its own composition's stress-free polar phase. The nearest checks against measurements follow, for r²SCAN+rVV10. The polarisation by the tetragonal route, against spontaneous ones inferred from Y-doped HfO2 films: 12% off on 3 values (mark 20%). This met our marks. That polarisation, against √3 times the remanent one of (111) HfO2 films with Ce, Y or Zr: 2.1 times as large on 5 values (mark 20%); the changes are 46% off; 2 of 2 go the right way. This missed our marks. A remanent value counts only the part of a film that is polar and switches."], "members": [{"member": "n = 0 (Hf32O64)", "r²SCAN+rVV10": 68.1, "r²SCAN": 69.3, "PBEsol": 67.7, "LDA": 67.4}, {"member": "n = 1 (Hf31CaO63)", "r²SCAN+rVV10": 66.5, "r²SCAN": 67.6, "PBEsol": 66.3, "LDA": 66.1}, {"member": "n = 2 (Hf30Ca2O62)", "r²SCAN+rVV10": 64.7, "r²SCAN": 65.6, "PBEsol": 64.5, "LDA": 64.4}], "agreement": {"margin": 0.3, "all methods": {"on_each_member's_sign": {"agree": 3, "disagree": 0}, "on_each_pair's_order": {"agree": 3, "disagree": 0}}, "r²SCAN against r²SCAN+rVV10": {"on_each_member's_sign": {"agree": 3, "disagree": 0}, "on_each_pair's_order": {"agree": 3, "disagree": 0}, "mean_difference": 1.07, "mean_absolute_difference_as_percent_of_the_mean_size": 1.6, "mean_absolute_difference_in_changes_between_members_as_percent_of_their_mean_size": 8.8}, "PBEsol against r²SCAN+rVV10": {"on_each_member's_sign": {"agree": 3, "disagree": 0}, "on_each_pair's_order": {"agree": 3, "disagree": 0}, "mean_difference": -0.267, "mean_absolute_difference_as_percent_of_the_mean_size": 0.4, "mean_absolute_difference_in_changes_between_members_as_percent_of_their_mean_size": 5.9}, "LDA against r²SCAN+rVV10": {"on_each_member's_sign": {"agree": 3, "disagree": 0}, "on_each_pair's_order": {"agree": 3, "disagree": 0}, "mean_difference": -0.467, "mean_absolute_difference_as_percent_of_the_mean_size": 0.7, "mean_absolute_difference_in_changes_between_members_as_percent_of_their_mean_size": 11.8}}}]}